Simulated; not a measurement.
{"material": "amorphous Si₅₃Al₄₇ oxynitride with 25% N", "family": "silicate glasses and oxynitrides", "design": {"base": "Si", "second": "Al", "second_percent": 47, "third": null, "third_percent": 0, "fourth": null, "fourth_percent": 0, "nitrogen": 25}, "nominal_atomic_percent": {"Al": 18.3, "N": 15.27, "O": 45.8, "Si": 20.63}, "method": "One cell of this glass, which learned potentials quenched from the melt and DFT then relaxed. One cell's values scatter about the glass's. Springs kept the hot anions from pairing. So fast a quench leaves more disorder than a real glass has, and the composition may really crystallise or unmix. VASP then calculated the cells in r²SCAN+rVV10 at one k-point, without spin. A cell counts as relaxed if no force is over 0.15 eV/Å. A learned potential proposes how the ions follow a strain or a field, and directions in which it slides are pinned. That can leave one cell's modulus a fifth too high. The moduli are Voigt's averages, an upper bound. Neighbours are counted within 1.32 times the cation's usual distance to its three nearest anions, and their means are over the cations. The mean bond length averages each kind of bond's median. The formation energy is from the elements' crystals and molecules, whose runs had their own cutoff and k-meshes, with no correction. The electrons' responses are plain r²SCAN's. The spectrum is of independent electrons on a finer mesh, with the empty bands raised by HSE06's shift. Tauc's line is fitted where α is 30,000 to 200,000 per cm, and no gap is given where it ends well below the cells' lowest transitions. The index is at 633 nm, from ε∞ in a finite field, with that spectrum's dispersion.", "check_against_measurements": {"summary": "Against measurements on dense films and bulk glasses of oxides and oxynitrides, this method's mean error, and its root-mean-square error in a change, were: density 1% low and 5% (45 cases); Young's modulus 18% low and 21% (29 cases); index 1% high and 3% (34 cases); dielectric constant κ 3% low and 37% (76 cases); Tauc gap 13% low and 23% (31 cases, and 1 with no value). Over amorphous materials of all sorts, they were 1% high and 2% for 50 bond lengths, and 1% high and 13% for 53 coordination numbers. No formation energy or thermal conductivity was compared.", "properties": {"density": {"bar": "met", "least_change_taken_as_resolved": "12%"}, "Young's modulus": {"bar": "missed, with an error in a change of 21% (23% among films), against a bar of 11% and 64% for predicting no change", "least_change_taken_as_resolved": "26%"}, "refractive index": {"bar": "missed, with an error in a change of 4.1% among films, against a bar of 3.5% and 19% for predicting no change", "least_change_taken_as_resolved": "7%"}, "dielectric constant κ": {"bar": "missed, with an error in a change of 37% (45% among films), against a bar of 15% and 90% for predicting no change", "least_change_taken_as_resolved": "45%"}, "Tauc gap": {"bar": "missed, with an error in a change of 23%, against a bar of 9% and 39% for predicting no change", "least_change_taken_as_resolved": "26%"}, "mean bond length": {"bar": "missed, with an error in a change of 2.7% among films, against a bar of 2% and 22% for predicting no change", "least_change_taken_as_resolved": "4%"}, "mean coordination number": {"bar": "missed, with an error in a change of 13% (15% among films), against a bar of 10% and 69% for predicting no change", "least_change_taken_as_resolved": "17%"}}}, "atoms_in_the_cell": {"Al": 19, "N": 15, "O": 46, "Si": 20}, "density_g_per_cm3": 3.043, "youngs_modulus_gpa": 179.11, "mean_coordination": 4.256, "mean_bond_length_angstrom": 1.754, "formation_energy_ev_per_atom": -2.563, "static_dielectric_constant": 8.568, "refractive_index": 1.745, "tauc_gap_ev": 5.388, "bulk_modulus_gpa": 128.354, "shear_modulus_gpa": 70.659, "electronic_dielectric_constant": 2.991, "hse06_gap_between_levels_at_gamma_ev": 4.907, "failures": [], "structure_from_the_learned_potential": {"cubic_cell_side_angstrom": 10.34, "positions_angstrom": {"Al": [[1.243, 0.185, 10.034], [4.814, 1.95, 3.628], [1.108, 0.709, 4.782], [2.099, 3.531, 6.272], [4.3, 2.744, 0.89], [5.836, 9.726, 4.358], [8.721, 6.332, 3.36], [6.816, 0.724, 1.206], [8.005, 9.268, 9.61], [5.302, 3.869, 7.756], [0.762, 3.874, 3.698], [1.793, 8.502, 2.439], [3.101, 5.282, 9.034], [4.504, 9.316, 7.985], [4.284, 6.414, 6.91], [8.843, 9.36, 4.857], [5.524, 7.078, 9.523], [6.786, 4.032, 4.668], [3.363, 7.802, 4.822]], "N": [[0.773, 1.3, 1.079], [9.255, 7.656, 4.497], [5.071, 3.642, 4.292], [6.32, 0.946, 3.038], [9.646, 3.164, 9.894], [4.922, 5.599, 8.526], [1.902, 6.694, 8.858], [3.456, 1.923, 2.291], [3.944, 2.553, 7.436], [0.069, 0.65, 8.666], [10.164, 10.306, 5.795], [4.196, 8.336, 9.452], [8.076, 2.631, 4.598], [8.302, 7.087, 1.765], [5.751, 6.652, 1.229]], "O": [[8.293, 5.048, 8.389], [0.373, 3.424, 5.489], [2.405, 4.261, 4.564], [2.937, 7.612, 6.6], [9.499, 8.678, 10.267], [0.575, 7.434, 1.838], [4.958, 1.119, 5.235], [7.162, 9.382, 5.665], [4.268, 6.189, 5.064], [3.341, 10.212, 7.094], [5.447, 3.939, 1.452], [0.651, 6.43, 6.301], [9.848, 5.975, 10.248], [8.805, 0.113, 3.514], [6.946, 7.985, 8.897], [1.014, 2.052, 3.585], [0.011, 5.528, 3.839], [2.369, 1.698, 5.644], [8.583, 4.755, 5.746], [9.112, 2.586, 7.277], [2.735, 1.042, 9.525], [3.672, 5.396, 2.709], [7.247, 5.135, 3.22], [1.749, 10.16, 3.195], [5.791, 0.185, 8.126], [3.167, 6.336, 0.445], [3.499, 7.977, 2.396], [2.927, 4.913, 7.165], [7.646, 0.717, 9.814], [6.921, 9.268, 0.902], [10.277, 3.729, 2.118], [1.703, 7.655, 4.195], [4.228, 9.197, 4.605], [7.673, 4.663, 0.547], [5.408, 8.061, 6.978], [3.275, 3.572, 9.843], [6.467, 2.827, 8.514], [1.364, 2.917, 8.024], [0.733, 8.671, 7.722], [7.684, 6.974, 6.645], [6.434, 8.37, 3.339], [6.342, 4.648, 6.458], [8.483, 9.325, 7.761], [8.365, 1.91, 1.781], [1.917, 8.991, 0.385], [5.472, 1.51, 0.205]], "Si": [[10.059, 9.894, 7.416], [1.498, 7.307, 7.374], [1.882, 1.317, 2.371], [8.912, 4.733, 9.863], [2.829, 2.396, 8.724], [0.346, 6.882, 4.761], [6.88, 7.955, 1.888], [9.686, 7.341, 0.817], [7.081, 8.417, 7.107], [10.142, 2.293, 8.505], [9.893, 2.497, 1.157], [3.911, 4.803, 4.186], [6.569, 5.064, 1.624], [9.148, 3.181, 5.783], [2.703, 7.769, 9.916], [7.739, 5.437, 6.961], [3.789, 1.202, 6.353], [4.061, 6.626, 1.774], [6.311, 1.358, 9.078], [7.947, 1.448, 3.389]]}}, "structure_relaxed_by_dft": {"cubic_cell_side_angstrom": 10.331, "positions_angstrom": {"Al": [[1.23, 0.18, 10.032], [4.802, 1.945, 3.626], [1.124, 0.715, 4.79], [2.077, 3.546, 6.263], [4.288, 2.737, 0.885], [5.828, 9.72, 4.357], [8.712, 6.334, 3.36], [6.806, 0.726, 1.193], [8.01, 9.266, 9.601], [5.305, 3.87, 7.772], [0.759, 3.878, 3.691], [1.798, 8.497, 2.445], [3.101, 5.278, 9.051], [4.498, 9.296, 7.968], [4.282, 6.377, 6.903], [8.841, 9.362, 4.85], [5.521, 7.076, 9.516], [6.788, 4.037, 4.669], [3.363, 7.798, 4.829]], "N": [[0.754, 1.293, 1.088], [9.251, 7.659, 4.497], [5.071, 3.632, 4.296], [6.302, 0.935, 3.026], [9.638, 3.166, 9.883], [4.922, 5.594, 8.539], [1.894, 6.681, 8.858], [3.448, 1.92, 2.292], [3.968, 2.532, 7.459], [0.064, 0.649, 8.663], [10.148, 10.323, 5.791], [4.19, 8.333, 9.449], [8.061, 2.616, 4.588], [8.302, 7.093, 1.766], [5.748, 6.649, 1.225]], "O": [[8.296, 5.046, 8.373], [0.368, 3.438, 5.486], [2.4, 4.264, 4.555], [2.941, 7.593, 6.604], [9.504, 8.679, 10.261], [0.595, 7.419, 1.836], [4.964, 1.111, 5.232], [7.157, 9.382, 5.658], [4.263, 6.185, 5.058], [3.335, 10.197, 7.085], [5.441, 3.928, 1.438], [0.656, 6.401, 6.296], [9.842, 5.977, 10.234], [8.795, 0.1, 3.487], [6.941, 7.988, 8.892], [1.013, 2.055, 3.592], [0.004, 5.525, 3.838], [2.375, 1.719, 5.655], [8.549, 4.74, 5.728], [9.103, 2.588, 7.27], [2.721, 1.038, 9.526], [3.677, 5.39, 2.703], [7.235, 5.136, 3.212], [1.738, 10.151, 3.203], [5.793, 0.173, 8.107], [3.172, 6.323, 0.439], [3.498, 7.97, 2.392], [2.945, 4.897, 7.156], [7.645, 0.718, 9.798], [6.921, 9.264, 0.898], [10.253, 3.723, 2.123], [1.707, 7.648, 4.2], [4.216, 9.2, 4.593], [7.667, 4.664, 0.543], [5.404, 8.041, 6.972], [3.266, 3.567, 9.842], [6.489, 2.825, 8.491], [1.363, 2.915, 8.014], [0.732, 8.66, 7.695], [7.694, 6.976, 6.644], [6.423, 8.356, 3.342], [6.314, 4.662, 6.456], [8.476, 9.324, 7.753], [8.337, 1.912, 1.767], [1.914, 8.987, 0.392], [5.463, 1.512, 0.188]], "Si": [[10.052, 9.892, 7.408], [1.495, 7.29, 7.371], [1.871, 1.318, 2.372], [8.906, 4.731, 9.85], [2.83, 2.387, 8.717], [0.346, 6.877, 4.761], [6.876, 7.953, 1.888], [9.69, 7.338, 0.819], [7.075, 8.415, 7.104], [10.133, 2.292, 8.495], [9.87, 2.493, 1.155], [3.914, 4.793, 4.18], [6.558, 5.058, 1.618], [9.135, 3.167, 5.77], [2.695, 7.763, 9.909], [7.725, 5.438, 6.952], [3.799, 1.204, 6.358], [4.062, 6.62, 1.77], [6.311, 1.356, 9.057], [7.928, 1.433, 3.378]]}}, "run_times": ["melt and quench on the learned potential PET-MAD-S 1.6 (with VASP's single points, to correct its pressure), 6 runs (100 to 103 atoms): 3,246 to 6,123 s each on 4 vCPUs (AMD EPYC, Intel Xeon).", "r²SCAN+rVV10 relaxation in VASP, 6 runs (100 to 103 atoms): 180 to 487 s each on 16 vCPUs (AMD EPYC, Intel Xeon).", "r²SCAN response to a field in VASP, 4 runs (100 to 103 atoms): 414 to 1,197 s each on 16 vCPUs (AMD EPYC, Intel Xeon).", "r²SCAN+rVV10 force constants in VASP, 4 runs (100 to 103 atoms): 332 to 675 s each on 16 vCPUs (AMD EPYC, Intel Xeon).", "r²SCAN+rVV10 elastic constants in VASP, 6 runs (100 to 103 atoms): 463 to 1,079 s each on 16 vCPUs (AMD EPYC, Intel Xeon).", "HSE06 levels in VASP, 4 runs (100 to 103 atoms): 108 to 155 s each on 16 vCPUs (AMD EPYC).", "r²SCAN optical spectrum in VASP, 4 runs (100 to 103 atoms): 335 to 557 s each on 16 vCPUs (AMD EPYC)."]}